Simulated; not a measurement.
{"formula": "NaLiBrCl", "space_group": "P6_3mc", "property": "orbital make-up of the electronic states", "method": {"name": "r²SCAN+rVV10, with Löwdin's projections of the states", "program": "our DFT code", "known_error": "In our tests on 61 crystals, our DFT code and VASP agreed within 0.05 eV on a centre and 1 point on a share nine times in ten, but another choice of orbitals often changes a share by 10 to 60% of itself, and typically moves a centre by 0.1 eV, or by 0.3 for an early metal's d and 0.7 for a metal's p."}, "notes": ["Our DFT code projects the states on free atoms' orbitals, made orthogonal by Löwdin's method, and our own script averages over energy, so counts and shares are approximate.", "A shell's centre is the mean energy of the middle 80% of its filled states, over all its element's atoms, and its marks are the means around their 10% and 90% points. Its count includes its share of the bonds, so a formally empty shell has one too.", "Energies are from the valence-band top, and states are counted down to −17 eV. A shell may have gaps between its marks, so its centre is a mean and needn't be a level. Weight in a distant band can pull a mark far out, and the centre too.", "The shares of the highest filled and the lowest empty state are means over any states that are degenerate with them. Those within 0.3 eV can differ, since a flatter band nearby can outweigh that state.", "These states are calculated without spin–orbit coupling, which would split Br 4p.", "The remaining notes are on the crystal's structure and ground state.", "The gap of a halide in r²SCAN+rVV10 is typically 25 to 35% too narrow, by our tests."], "caution": "Some of these results are doubtful; see the notes after them.", "values": {"filled_shells": {"Br 4p": {"electrons_per_atom": 5.7, "centre_eV": -0.99, "lower_mark_eV": -1.9, "upper_mark_eV": -0.3}, "Cl 3p": {"electrons_per_atom": 5.8, "centre_eV": -0.74, "lower_mark_eV": -1.6, "upper_mark_eV": -0.2}}, "shares_within_0.3_eV_of_the_valence_band_top_percent": {"Cl 3p": 69, "Br 4p": 31, "the rest": 1}, "shares_within_0.3_eV_of_the_conduction_band_bottom_percent": {"Br 4p": 1, "Cl 3p": 1, "the rest": 98}, "shares_of_the_highest_filled_state_percent": {"Cl 3p": 65, "Br 4p": 35}, "shares_of_the_lowest_empty_state_percent": {"the rest": 100}}, "structure": {"cell": {"a": 4.078, "c": 13.194}, "sites": [["Na", "2b", "1/3", "2/3", 0], ["Li", "2a", 0, 0, 0.2354], ["Br", "2b", "1/3", "2/3", 0.6538], ["Cl", "2a", 0, 0, 0.406]], "relaxed_in": "r²SCAN+rVV10", "starting_structure": "a calculated one from the Alexandria database"}, "ground_state": {"method": "r²SCAN+rVV10", "program": "our DFT code", "energy_above_hull_meV_per_atom": 56, "magnetic_order": "none"}, "notes_on_the_results": {"notes": ["The rest of the states lies in shells that aren't named, such as most elements' outer s, or in no orbital, as between the atoms. At the conduction-band bottom it is so large that the named shells are a poor description. Most metals' empty p shells aren't projected on, so their neighbours' counts and shares take in part of that weight."]}, "run_times": {"this_property": ["Our DFT code, r²SCAN+rVV10 single point with density of states (8 atoms, 147 k-points, 1,280-point k-mesh for the density of states): 12 s on 16 vCPUs (Intel Xeon)."]}}